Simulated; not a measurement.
{"formula": "BiScIn2O6", "space_group": "R3", "property": "infrared spectrum", "method": {"name": "r²SCAN, from the harmonic vibrations at Γ and the Born charges", "program": "dft", "known_error": "In our tests of r²SCAN on 200 measured infrared and Raman lines of 41 crystals, half of the frequencies were within 1.6% and nine in ten within 7%, soft ones worst, but no intensity was compared with a measurement."}, "notes": ["By symmetry, the optical modes are 9A + 9E, seen in both Raman and infrared spectra.", "Only a few kinds of bond are examined in naming a mode's motion, so it may also stretch others.", "The lines are at their harmonic, transverse frequencies. Stability away from Γ wasn't calculated. Intensities are areas, averaged over directions and for a mole of the formula as it's written. A relative one has the largest as 100. Brackets give the direction of the field that is absorbed. Only the main shares of the kinetic energy are given.", "r²SCAN can greatly overstate the polar distortion of a salt of Pb or Bi, and the frequencies and the static permittivity may then be well off.", "The values leave out spin–orbit coupling.", "The remaining notes are on the crystal's structure and ground state.", "With spin–orbit coupling a gap in r²SCAN is usually too narrow, so it needn't be nearer the real one than the gap without."], "structure": {"cell": {"a": 5.605, "c": 14.685}, "sites": [["Bi", "3a", 0, 0, 0], ["Sc", "3a", 0, 0, 0.4883], ["In", "3a", 0, 0, 0.2759], ["In", "3a", 0, 0, 0.7814], ["O", "9b", 0.0265, 0.6689, 0.5479], ["O", "9b", 0.0344, 0.2954, 0.3859]], "relaxed_in": "r²SCAN", "starting_structure": "a calculated one from the Alexandria database"}, "values": {"infrared_active_lines": 18, "strongest_line_cm-1": 299, "its_intensity_km_per_mol": 2502, "total_intensity_km_per_mol": 10007, "highest_polar_longitudinal_frequency_cm-1": 604, "lines": [{"frequency_cm-1": 113, "symmetry": "A (∥ c)", "relative_intensity": 3, "raman_active": true, "kinetic_energy": "Bi 48%, In 40%"}, {"frequency_cm-1": 121, "symmetry": "E (⊥ c)", "relative_intensity": 18, "raman_active": true, "kinetic_energy": "Bi 58%, In 26%"}, {"frequency_cm-1": 167, "symmetry": "A (∥ c)", "relative_intensity": 0, "raman_active": true, "kinetic_energy": "In 74%"}, {"frequency_cm-1": 182, "symmetry": "E (⊥ c)", "relative_intensity": 2, "raman_active": true, "kinetic_energy": "In 87%"}, {"frequency_cm-1": 228, "symmetry": "E (⊥ c)", "relative_intensity": 58, "raman_active": true, "kinetic_energy": "O 68%, In 24%"}, {"frequency_cm-1": 231, "symmetry": "A (∥ c)", "relative_intensity": 63, "raman_active": true, "kinetic_energy": "O 68%, In 29%"}, {"frequency_cm-1": 262, "symmetry": "E (⊥ c)", "relative_intensity": 0, "raman_active": true, "kinetic_energy": "O 68%, Sc 20%"}, {"frequency_cm-1": 274, "symmetry": "A (∥ c)", "relative_intensity": 20, "raman_active": true, "kinetic_energy": "O 49%, Sc 39%"}, {"frequency_cm-1": 299, "symmetry": "E (⊥ c)", "relative_intensity": 100, "raman_active": true, "kinetic_energy": "O 50%, Sc 47%"}, {"frequency_cm-1": 328, "symmetry": "A (∥ c)", "relative_intensity": 12, "raman_active": true, "kinetic_energy": "O 61%, Sc 34%"}, {"frequency_cm-1": 334, "symmetry": "E (⊥ c)", "relative_intensity": 48, "raman_active": true, "kinetic_energy": "O 95%"}, {"frequency_cm-1": 374, "symmetry": "E (⊥ c)", "relative_intensity": 18, "raman_active": true, "kinetic_energy": "O 95%", "motion": "stretches In–O"}, {"frequency_cm-1": 377, "symmetry": "A (∥ c)", "relative_intensity": 12, "raman_active": true, "kinetic_energy": "O 99%", "motion": "stretches Sc–O"}, {"frequency_cm-1": 439, "symmetry": "E (⊥ c)", "relative_intensity": 23, "raman_active": true, "kinetic_energy": "O 95%", "motion": "stretches In–O and Sc–O"}, {"frequency_cm-1": 463, "symmetry": "A (∥ c)", "relative_intensity": 13, "raman_active": true, "kinetic_energy": "O 98%", "motion": "stretches In–O"}, {"frequency_cm-1": 522, "symmetry": "E (⊥ c)", "relative_intensity": 8, "raman_active": true, "kinetic_energy": "O 97%", "motion": "stretches In–O"}, {"frequency_cm-1": 555, "symmetry": "A (∥ c)", "relative_intensity": 1, "raman_active": true, "kinetic_energy": "O 99%", "motion": "stretches Sc–O"}, {"frequency_cm-1": 596, "symmetry": "A (∥ c)", "relative_intensity": 0, "raman_active": true, "kinetic_energy": "O 100%", "motion": "stretches In–O"}]}, "ground_state": {"method": "r²SCAN", "program": "dft", "energy_above_hull_meV_per_atom": 78, "magnetic_order": "none"}, "notes_on_the_results": {"notes": ["The Born charges, as means over directions and each element's atoms, are 4.55 for Bi, 4.12 for Sc, 3.42 for In and −2.59 for O. A line's dipole needn't follow from the mean Born charges, since their principal values run from −3.64 to −1.70 for O.", "The remaining notes are on the crystal's structure and ground state.", "Without spin–orbit coupling, a wide gap in r²SCAN of an oxide of Bi is typically within about 10% of the measured edge of absorption."]}, "run_times": {"this_property": ["r²SCAN DFPT Γ-point phonons, permittivity and Born charges with their ground state (10 atoms, 4×4×4 k-mesh, further k-points of its own for the field's response): 34 s on 16 vCPUs (Intel Xeon)."]}}